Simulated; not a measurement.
{"formula": "AgMn5Cl12", "space_group": "C2/m", "property": "magnetic ground state among collinear orders", "method": {"name": "r²SCAN+U+rVV10 (U = 1.7 eV on Mn)", "program": "dft", "known_error": "On oxides and halides with a U in our tests, it told rightly whether a magnet has a net moment or is an antiferromagnet in 158 of 184, missed measured ordered moments by 0.3 μB on average, and gave an order to 10 of 11 that really have none. Its competing phases and elements may have used any of our builds. Put on one zero, their energies agreed within 0.13 meV per atom in nine of ten, but about one magnetic run in fifty ended in another state."}, "notes": ["The moments are spins alone, and a site's is that within a sphere whose radius is about 0.4 of its atom's shortest bond.", "A label such as Mn1 counts that element's sites, in the structure's order."], "caution": "Some of these results are doubtful; see the notes after them.", "values": {"magnetic_order": "antiferromagnetic", "kind_of_order_is_decided_in_this_method": true, "net_moment_μB_per_formula_unit": 0.0, "site_moments_μB": {"Ag": [0.36, -0.36], "Mn1": [4.49, -4.49], "Mn2": [4.45, -4.45], "Mn3": [4.49, -4.49], "Cl1": [0.08, -0.08], "Cl2": [0.18, -0.18], "Cl4": [0.05, -0.05]}, "list_of_orders": [{"order": "the ground state's order (spins opposed in all of the Mn2–Mn2 pairs at 3.63 Å, none of the Mn1–Mn3 pairs at 3.69 Å, all at 3.73 Å and all of the Mn2–Mn3 pairs at 6.15 Å)", "energy_meV_per_magnetic_atom": -2.7}, {"order": "spins opposed in all of the Mn2–Mn2 pairs at 3.63 Å, none of the Mn1–Mn3 pairs at 3.69 Å, all at 3.73 Å and half of the Mn2–Mn3 pairs at 6.15 Å", "energy_meV_per_magnetic_atom": -2.0}, {"order": "spins opposed in all of the Mn2–Mn2 pairs at 3.63 Å, none of the Mn1–Mn3 pairs at 3.69 Å, all at 3.73 Å and none of the Mn2–Mn3 pairs at 6.15 Å", "energy_meV_per_magnetic_atom": -1.2}, {"order": "parallel spins on Mn1, Mn2 and Mn3 with Ag opposed", "energy_meV_per_magnetic_atom": 0}]}, "structure": {"cell": {"a": 6.344, "b": 11.185, "c": 11.767, "beta": 80.78}, "sites": [["Ag", "2a", 0, 0, 0], ["Mn", "2d", 0, 0.5, 0.5], ["Mn", "4g", 0, 0.3278, 0], ["Mn", "4h", 0, 0.1671, 0.5], ["Cl", "4i", 0.1304, 0, 0.6195], ["Cl", "4i", 0.2912, 0, 0.1163], ["Cl", "8j", 0.1308, 0.3337, 0.6195], ["Cl", "8j", 0.2173, 0.1741, 0.8754]], "relaxed_in": "r²SCAN+U+rVV10 (U = 1.7 eV on Mn)", "starting_structure": "a calculated one from the Alexandria database"}, "ground_state": {"method": "r²SCAN+U+rVV10", "program": "dft", "energy_above_hull_meV_per_atom": 11}, "notes_on_the_results": {"notes": ["By their coarse meshes of k-points, the list's energies can be several meV off.", "The crystal's relaxation moved far from the starting structure.", "Spins are opposed in all of the Mn2–Mn2 pairs at 3.62 Å and in all of the Mn3–Mn3 pairs at 3.67 Å. The spins form (010) layers 1.9 Å apart, three up and three down.", "This is the lowest state found from 36 collinear starts. The list's distances and energies, per Mn, are from rougher runs with fewer k-points, on the structure relaxed from parallel spins. With the two compared states relaxed and with the full k-points, this state lies 3.1 meV per Mn below the state whose large Mn spins are parallel. The list leaves out further states, from −1.2 up.", "The electrons with a U may settle in several states, and this is the lowest that a search found in this cell.", "The crystal has moments on Ag, which has no U, and in our tests on such compounds so narrow a gap in r²SCAN+U+rVV10 was typically a seventh of HSE06's."]}}